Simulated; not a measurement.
{"formula": "ScHSe", "space_group": "P-6m2", "property": "elastic stiffness", "method": {"name": "r²SCAN, from the stresses under strains of about 1% with the atoms relaxed, at 0 K", "program": "dft", "known_error": "In our tests of r²SCAN on semiconductors and insulators without moments, the bulk modulus was typically 6% from the measured one (167 crystals), and the shear modulus 4%, mostly too high (57)."}, "notes": ["The constants are the independent ones, in Voigt's notation, with x along a and y in the plane of a and b.", "The first three moduli are a polycrystal's, as Hill's means of Reuss's and Voigt's bounds, and they give the sound speeds and the Debye temperature. The hydrostatic bulk modulus is a single crystal's, in the limit of zero pressure. The minimum conductivity is Cahill's estimate of what vibrations alone would carry in the same solid fully disordered, at high temperature, and isn't the crystal's.", "An elastically stable crystal can still have unstable vibrations."], "structure": {"cell": {"a": 3.606, "c": 3.702}, "sites": [["Sc", "1a", 0, 0, 0], ["H", "1c", "1/3", "2/3", 0], ["Se", "1f", "2/3", "1/3", 0.5]], "relaxed_in": "r²SCAN", "starting_structure": "a calculated one, made by putting other elements into a structure from the Materials Project or the Crystallography Open Database and relaxing it with the learned potential PET-OMat"}, "values": {"bulk_modulus_GPa": 98.6, "shear_modulus_GPa": 76.0, "young_modulus_GPa": 181, "poisson_ratio": 0.19, "elastically_stable": true, "elastic_constants_GPa": {"C11": 199, "C12": 57.3, "C13": 40.3, "C33": 214, "C44": 76.1}, "density_g_per_cm3": 4.98, "hydrostatic_bulk_modulus_GPa": 98.6, "bulk_modulus_bounds_GPa": [98.6, 98.6], "shear_modulus_bounds_GPa": [75.8, 76.2], "universal_anisotropy_index": 0.03, "bulk_over_shear_modulus": 1.3, "young_moduli_along_x_y_z_GPa": [179, 179, 201], "linear_compressibilities_along_x_y_z_per_TPa": [3.37, 3.37, 3.4], "longitudinal_sound_speed_km_per_s": 6.34, "transverse_sound_speed_km_per_s": 3.91, "mean_sound_speed_km_per_s": 4.31, "debye_temperature_K": 534, "minimum_lattice_thermal_conductivity_W_per_m_K": 1.4}, "ground_state": {"method": "r²SCAN", "program": "dft", "energy_above_hull_meV_per_atom": 0, "magnetic_order": "none"}, "notes_on_the_results": {"notes": ["The remaining notes are on the crystal's structure and ground state.", "At its size, the gap in r²SCAN is typically 20 to 40% too narrow, by our tests, and can be under half the real one."]}, "run_times": {"this_property": ["r²SCAN relaxation in a fixed cell for the elastic constants, 4 runs (3 atoms, 8×8×8 k-mesh): from 7 s (1 step) to 18 s (3 steps) on 4 vCPUs (Intel Xeon), summing to 46 s."]}}